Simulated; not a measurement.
{"formula": "Ca2LaAl", "space_group": "P4mm", "property": "orbital make-up of the electronic states", "method": {"name": "r²SCAN, with Löwdin's projections of the states", "program": "our DFT code", "known_error": "In our tests on 61 crystals, our DFT code and VASP agreed within 0.05 eV on a centre and 1 point on a share nine times in ten, but another choice of orbitals often changes a share by 10 to 60% of itself, and typically moves a centre by 0.1 eV, or by 0.3 for an early metal's d and 0.7 for a metal's p."}, "notes": ["Our DFT code projects the states on free atoms' orbitals, made orthogonal by Löwdin's method, and our own script averages over energy, so counts and shares are approximate.", "A shell's centre is the mean energy of the middle 80% of its filled states, over all its element's atoms, and its marks are the means around their 10% and 90% points. Its count includes its share of the bonds, so a formally empty shell has one too.", "Energies are from the Fermi level, and states are counted down to −12 eV, or −17 for La 5d and Al 3p. A shell may have gaps between its marks, so its centre is a mean and needn't be a level. Weight in a distant band can pull a mark far out, and the centre too.", "Densities of states are of both spins, and are converged to about 5%, except beside narrow peaks and in dips. Those at the Fermi level are averaged over about 0.1 eV, so beside a steep edge they take in its tail.", "The rest of the states lies in shells that aren't named, such as most elements' outer s, or in no orbital, as between the atoms. Most metals' empty p shells aren't projected on, so their neighbours' counts and shares take in part of that weight.", "The empty d shell of Ca is projected on for the shares, and not for the counts.", "The d shells of Ca and La are wide enough to take in part of the neighbours' states, so their weight in the filled states and at the Fermi level can be too high.", "The f shell of La is empty in the free atom, so its count is mixed in from other states, and its weight in the filled states and at the Fermi level depends much on the projection."], "values": {"filled_shells": {"La 5d": {"electrons_per_atom": 2.5, "centre_eV": -1.2, "lower_mark_eV": -3.7, "upper_mark_eV": -0.2}, "La 4f": {"electrons_per_atom": 0.1, "centre_eV": -0.9, "lower_mark_eV": -2.9, "upper_mark_eV": -0.2}, "Al 3p": {"electrons_per_atom": 2.4, "centre_eV": -1.44, "lower_mark_eV": -3.3, "upper_mark_eV": -0.4}}, "states_at_the_fermi_level_per_eV_per_atom": 0.51, "mean_states_per_eV_per_atom_in_ranges_from_the_fermi_level": {"−1.5 to 0 eV": 0.8, "−0.3 to 0 eV": 0.9, "0 to 0.3 eV": 0.85, "0 to 1.5 eV": 1.22}, "shares_at_the_fermi_level_percent": {"Ca 3d": 35, "La 5d": 29, "Al 3p": 12, "La 4f": 3, "the rest": 21}, "states_at_the_fermi_level_per_eV_per_atom_of_its_element": {"Ca 3d": 0.36, "La 5d": 0.6, "La 4f": 0.056, "Al 3p": 0.25}}, "structure": {"cell": {"a": 3.732, "c": 9.94}, "sites": [["Ca", "1a", 0, 0, 0], ["Ca", "1b", 0.5, 0.5, 0.3084], ["La", "1a", 0, 0, 0.6216], ["Al", "1b", 0.5, 0.5, 0.8099]], "relaxed_in": "r²SCAN", "starting_structure": "a calculated one from the Alexandria database"}, "ground_state": {"method": "r²SCAN", "program": "our DFT code", "energy_above_hull_meV_per_atom": 99, "magnetic_order": "none"}, "notes_on_the_results": {"notes": ["Within 1.5 eV of the Fermi level the density of states, per eV and atom and averaged over about 0.1 eV, is highest (2.04) at the upper end of that range. Within 1.5 eV of the Fermi level it is lowest (0.41) at −1.15 eV."]}, "run_times": {"this_property": ["Our DFT code, r²SCAN single point with density of states, 2 runs (4 atoms, 400 k-points, 2,268-point k-mesh for the density of states): 25 to 57 s each on 4 vCPUs.", "Of these, the runs added for the analysis of the shells (methods run: r²SCAN) used 1.7 vCPU-minutes.", "Of these, the runs added for the analysis of the Fermi level (methods run: r²SCAN) used 3.8 vCPU-minutes.", "A calculation may also rest on runs that weren't added for it."]}}